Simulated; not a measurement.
{"formula": "Rb4La3USe8", "space_group": "R-3m", "property": "altermagnetism and spin splitting", "method": {"name": "r²SCAN+rVV10", "program": "dft", "known_error": "Its classing of a given order agreed with a second analysis for all 137 antiferromagnets in our tests, so it is as sure as the calculated order and structure."}, "notes": ["These values belong to the calculated collinear order, which may well not be the real one, and another order would have others.", "The values leave out spin–orbit coupling.", "The remaining notes are on the crystal's structure and ground state.", "A partly filled 5f shell has several states in r²SCAN, and a calculation can end in one that is up to 0.1 eV per atom above the lowest, with another gap and another ranking of the magnetic orders.", "The moments on uranium are the spins alone, without the orbital moment, which opposes the spin and is usually as large or larger. The real moments on uranium, and their order, may be quite different, or they may vanish.", "r²SCAN puts the filled 5f levels of uranium too high and the empty ones too low, so the real gap may be much wider than r²SCAN's.", "r²SCAN+rVV10 can choose the wrong magnetic order, or give one to a crystal that really has none."], "caution": "The crystal's structure or ground state is in some doubt; see the notes after the results.", "values": {"is_altermagnet": false, "largest_spin_moment_within_a_sphere_μB": 2.72}, "structure": {"cell": {"a": 8.822, "c": 23.681}, "sites": [["Rb", "3a", 0, 0, 0], ["Rb", "9e", 0.5, 0, 0], ["La", "9d", 0.5, 0, 0.5], ["U", "3b", 0, 0, 0.5], ["Se", "6c", 0, 0, 0.2353], ["Se", "18h", 0.1642, 0.8358, 0.568]], "relaxed_in": "r²SCAN+rVV10", "starting_structure": "a calculated one from the Alexandria database"}, "ground_state": {"method": "r²SCAN+rVV10", "program": "dft", "energy_above_hull_meV_per_atom": 1, "magnetic_order": "antiferromagnetic", "kind_of_order_is_decided_in_this_method": false}, "notes_on_the_results": {"notes": ["In the calculated order, spins are opposed in 2/3 of the U–U pairs at 8.82 Å and in 1/3 at 9.39 Å. The real crystal's pattern can be another.", "It isn't an altermagnet, since a translation takes one spin's atoms to the other's, which makes the two spins' bands the same at every k-point. None of the orders that were searched is one.", "The remaining notes are on the crystal's structure and ground state.", "The magnetic order is undecided, since the orders that were compared may have ended in different structures or states.", "The ground state's band edges weren't searched for again with spin–orbit coupling, so its gap with that may be too wide."]}}